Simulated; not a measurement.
{"property": "how strain changes a hop's barrier", "host": "silicon", "formula": "Si", "defect": "an interstitial Cr", "symbol": "Cr_i", "method": "Plane-wave PAW DFT, in a supercell of 256 sites with one k-point away from Γ, Gaussian smearing of 0.01 eV and no symmetry, at 0 K and without vibrations, dispersion or spin–orbit coupling. The starts are the lowest form and the highest saddle of the lowest path for long-range travel that a search with elastic bands had found in r²SCAN, without strain and with an older build. r²SCAN relaxed the atoms to 0.005 eV/Å without strain, and to 0.01 at each strain of the series. The saddle, to twice those forces, came from a minimum-mode search that tested its curvature and order once but not its ends, and was mostly followed by relaxations across that mode and our own Newton steps along it. HSE06 and PBEsol each moved the atoms again, without strain. Each method has its own lattice and elastic constants, and its cutoff's middle is 570 eV in r²SCAN, 390 eV in HSE06 and 390 eV in PBEsol. Each relaxed cell was searched for lower electronic states, with an open shell's net spin held. A strained one starts from the unstrained structure and magnetic order, so another form may come lower under strain. Dipoles come from the stress less the perfect supercell's, averaged over the defect's own symmetry. Charged formation energies have Kumagai and Oba's correction, with r²SCAN's static permittivity and its slope in the strain. Their dipoles take the band edge's own slope, in place of the program's estimated offset. A barrier is a plain difference of energies.", "known_error": "This kind missed its check against measurements. The main methods missed five measured migration volumes, all small, by 93% of their mean size on average. Only one was in a host with a gap, germanium, where r²SCAN has the right sign but over twice the size. No saddle's anisotropy was checked. A migration volume can depend on the supercell's size, mostly in oxides and Ge. In r²SCAN a larger supercell changed 13 of 77 migration volumes by over 10% and 0.5 Å³, with a median of 19% among those. Ten of them were among the 32 in oxides, and two among the five in Ge.", "definitions": "Strain and stress are positive in tension. The conventional cell's a lies along x and its b in the plane of x and y, and tensors are listed as xx, yy, zz, yz, xz and xy. The elastic dipole is minus the formation energy's slope in the strain, with the atoms' chemical potentials fixed. The relaxation volume is that energy's slope in the pressure, where 1 Å³ is 6.24 meV/GPa. It's the crystal's change of volume at a fixed number of sites. An atom's listed neighbours are only its nearest, and may leave out bonds that are over about a tenth longer. A charged defect's values depend on where its electrons go, and have the Fermi level tied to the valence band's top unless they name the conduction band. Where a strain splits either edge, dipoles and slopes take its mean. The barrier is the saddle's energy over the lowest form's, which needn't lie beside it, and leaves out the defect's formation. The migration dipole is the saddle's less the mean over the lowest form's orientations, and a positive migration volume means that pressure raises the barrier. Under biaxial strain the crystal is a film on the named plane with a free face, and under uniaxial stress a bar along the named direction with free sides, both by linear elasticity. Slopes are for the printed orientation under each equivalent plane or direction. The series takes at each sign the one that lowers the energy most, as if the defect could turn, and does so for the form and the saddle separately, so it gives the easiest copy of this hop, which needn't be enough for long-range travel. The barrier's slopes hold only while a strain splits the lowest form's orientations by less than kT.", "notes": ["This charge needn't be the stable one at a given Fermi level."], "host_crystal": {"space_group": "Fd-3m", "a_b_c_Å": {"r²SCAN": [5.444, 5.444, 5.444], "HSE06": [5.439, 5.439, 5.439], "PBEsol": [5.432, 5.432, 5.432]}, "volume_per_atom_Å3": {"r²SCAN": 20.17, "HSE06": 20.11, "PBEsol": 20.04}, "bulk_modulus_GPa": {"r²SCAN": 97, "HSE06": 98, "PBEsol": 94}, "elastic_constants_in_r²SCAN_GPa": {"C11": 168, "C12": 61, "C44": 81}, "band_gap_eV": {"r²SCAN": 0.77, "HSE06": 1.14, "PBEsol": 0.47}, "gap_under_pressure_meV_per_GPa": {"r²SCAN": -17.7, "HSE06": -17.8, "PBEsol": -18.8}}, "lowest_form": {"charge": 1, "net_spin_μB": 5, "structure_in_r²SCAN": {"point_group_within_0.04_Å": "-43m", "in_words": "One Cr lies between the sites, with 4 Si at 2.47 Å and 6 Si at 2.75 Å. The largest moments, in μB, are 3.51 on Cr, 0.13 on Si, 0.13 on Si and 0.13 on Si.", "nearest_atoms_Å": ["Cr 0.00 0.00 0.00", "Si -1.43 -1.43 1.43", "Si 1.43 1.43 1.43", "Si 1.43 -1.43 -1.43", "Si -1.43 1.43 -1.43", "Si -2.75 0.00 0.00", "Si 0.00 2.75 0.00", "Si 0.00 0.00 2.75", "Si 0.00 0.00 -2.75", "Si 0.00 -2.75 0.00", "Si 2.75 0.00 0.00"]}, "Bader_charges_and_volumes_in_r²SCAN": "Cr +0.76 e and 11.8 Å³", "elastic_dipole_eV": {"r²SCAN": [4.6, 4.6, 4.6, 0.0, 0.0, 0.0], "HSE06": [5.4, 5.4, 5.4, 0.0, 0.0, 0.0], "PBEsol": [2.9, 2.9, 2.9, 0.0, 0.0, 0.0]}, "relaxation_volume_Å3": {"r²SCAN": 7.7, "HSE06": 8.9, "PBEsol": 5.0}, "relaxation_volume_with_the_Fermi_level_at_the_conduction_band_Å3": {"r²SCAN": 4.8, "HSE06": 6.0, "PBEsol": 2.0}}, "saddle": {"charge": 1, "net_spin_μB": 5, "structure_in_r²SCAN": {"point_group_within_0.04_Å": "-3m", "in_words": "One Cr lies between the sites, with 6 Si at 2.41 Å. The largest moments, in μB, are 3.52 on Cr, 0.13 on Si, 0.13 on Si and 0.13 on Si.", "nearest_atoms_Å": ["Cr 0.00 0.00 0.00", "Si 2.18 0.73 0.73", "Si -2.18 -0.73 -0.73", "Si 0.73 2.18 -0.73", "Si -0.73 0.73 -2.18", "Si 0.73 -0.73 2.18", "Si -0.73 -2.18 0.73"]}, "Bader_charges_and_volumes_in_r²SCAN": "Cr +0.64 e and 12.8 Å³", "elastic_dipole_eV": {"r²SCAN": [8.4, 8.4, 8.4, -1.4, 1.4, 1.4], "HSE06": [8.8, 8.8, 8.8, -1.7, 1.7, 1.7], "PBEsol": [7.0, 7.0, 7.0, -1.1, 1.1, 1.1]}, "relaxation_volume_Å3": {"r²SCAN": 13.9, "HSE06": 14.4, "PBEsol": 12.0}, "relaxation_volume_with_the_Fermi_level_at_the_conduction_band_Å3": {"r²SCAN": 11.1, "HSE06": 11.5, "PBEsol": 9.0}}, "hop": {"largest_moves_between_its_ends": "Cr by (1.4, -1.4, -1.4) Å", "barrier_eV": {"r²SCAN": 0.78, "HSE06": 0.76, "PBEsol": 0.81}, "migration_dipole_eV": {"r²SCAN": [3.7, 3.7, 3.7, -1.4, 1.4, 1.4], "HSE06": [3.3, 3.3, 3.3, -1.7, 1.7, 1.7], "PBEsol": [4.1, 4.1, 4.1, -1.1, 1.1, 1.1]}, "migration_volume_Å3": {"r²SCAN": 6.2, "HSE06": 5.5, "PBEsol": 7.0}, "slopes_of_the_barrier": {"meV_per_%_of_biaxial_strain": {"(0 0 1), (0 1 0), (1 0 0)": {"r²SCAN": -48, "HSE06": -42, "PBEsol": -49}}, "meV_per_%_of_strain_under_uniaxial_stress": {"[1 1 0], [1 0 1], [0 1 -1]": {"r²SCAN": -37, "HSE06": -37, "PBEsol": -34}, "[1 -1 0], [1 0 -1], [0 1 1]": {"r²SCAN": -7, "HSE06": -2, "PBEsol": -12}}}, "classical_rates_with_an_assumed_prefactor_of_1e13_per_s": {"at_400_°C": {"log10_of_hops_per_s": {"r²SCAN": 7.1, "HSE06": 7.3, "PBEsol": 6.9}, "factor_at_1_GPa_of_pressure": {"r²SCAN": 0.51, "HSE06": 0.56, "PBEsol": 0.47}, "range_of_the_methods_in_decades": 0.4}, "at_1000_°C": {"log10_of_hops_per_s": {"r²SCAN": 9.9, "HSE06": 10.0, "PBEsol": 9.8}, "factor_at_1_GPa_of_pressure": {"r²SCAN": 0.7, "HSE06": 0.73, "PBEsol": 0.67}, "range_of_the_methods_in_decades": 0.2}}}, "agreement_of_the_methods": "Each of the defect's volumes and slopes has 3 methods. Of the 8 that aren't close to zero, they agree on every sign, and their range is a median 22% of the largest size.", "series_in_r²SCAN": {"hydrostatic_pressure": {"volume_change_%": [-1.5, 0.0, 1.5], "pressure_GPa": [1.5, 0.0, -1.4], "lowest_form": {"mean_distance_from_Cr_to_its_10_nearest_Si_Å": [2.623, 2.635, 2.648]}, "saddle": {"mean_distance_from_Cr_to_its_6_nearest_Si_Å": [2.402, 2.412, 2.422]}, "barrier_eV": [0.842, 0.784, 0.729]}, "biaxial_strain_on_(0 0 1)_unless_another_is_named": {"strain_%": [-2.0, -1.0, 0.0, 1.0, 2.0], "stress_GPa": [-3.91, -1.9, 0.0, 1.78, 3.46], "volume_change_per_unit_strain": 1.27, "lowest_form": {"mean_distance_from_Cr_to_its_10_nearest_Si_Å": [2.614, 2.625, 2.635, 2.646, 2.657]}, "saddle": {"mean_distance_from_Cr_to_its_6_nearest_Si_Å": [2.395, 2.404, 2.412, 2.42, 2.429]}, "barrier_eV": [0.881, 0.832, 0.784, 0.737, 0.691]}, "uniaxial_stress_along_[1 1 0]_unless_another_is_named": {"strain_%": [-1.0, 0.0, 1.0], "stress_GPa": [-1.76, 0.0, 1.69], "volume_change_per_unit_strain": 0.59, "lowest_form": {"mean_distance_from_Cr_to_its_10_nearest_Si_Å": [2.631, 2.635, 2.641]}, "saddle": {"direction": ["[1 -1 0]", null, "[1 1 0]"], "mean_distance_from_Cr_to_its_6_nearest_Si_Å": [2.411, 2.412, 2.419]}, "barrier_eV": [0.791, 0.784, 0.748]}}, "run_times": ["r²SCAN relaxation and search for lower states of the perfect supercell, in the DFT code (256 atoms): 229 s on 16 vCPUs (AMD EPYC).", "r²SCAN relaxation and search for lower states, in the DFT code (257 atoms): 283 s on 16 vCPUs (AMD EPYC).", "r²SCAN relaxations and searches for lower states under strain of the perfect supercell, in the DFT code, 4 runs (256 atoms): 250 to 488 s each on 16 vCPUs (AMD EPYC).", "r²SCAN relaxations and searches for lower states under strain, in the DFT code (257 atoms): 2,193 s on 16 vCPUs (AMD EPYC).", "r²SCAN saddle search and search for lower states, in the DFT code (257 atoms): 1,928 s on 16 vCPUs (AMD EPYC).", "r²SCAN saddle searches and searches for lower states under strain, in the DFT code (257 atoms): 3,123 s on 16 vCPUs (Intel Xeon).", "HSE06 relaxation and search for lower states of the perfect supercell, in the DFT code (256 atoms): 30 s on one H200.", "HSE06 relaxation and search for lower states, in the DFT code (257 atoms): 38 s on one H200.", "HSE06 saddle search and search for lower states, in the DFT code (257 atoms): 45 s on one H100.", "PBEsol relaxation and search for lower states of the perfect supercell, in the DFT code (256 atoms): 60 s on 16 vCPUs (AMD EPYC).", "PBEsol relaxation and search for lower states, in the DFT code (257 atoms): 131 s on 16 vCPUs (AMD EPYC).", "PBEsol saddle search and search for lower states, in the DFT code (257 atoms): 125 s on 16 vCPUs (AMD EPYC)."]}